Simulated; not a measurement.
{"formula": "Na2TiSb2S6", "space_group": "C2/m", "property": "electric field gradients and quadrupole couplings", "method": {"name": "r²SCAN", "program": "dft", "known_error": "In our tests on 74 crystals, 83 quadrupole couplings of various elements lay typically 10% from the measured ones, and within 25% four times in five, though small ones can be far off."}, "notes": ["The gradients are for atoms at rest. Vzz is the tensor's principal value of largest size. A coupling is the size of eQVzz/h, for the isotope's tabulated quadrupole moment Q (Stone, IAEA, INDC(NDS)-0833, 2021). A site's number counts its element's sites in the structure's order.", "Spin–orbit coupling is left out, which can move the gradients at and beside Sb. In our tests it moved some heavy elements' by next to nothing, and Bi's in Bi₂Se₃ by over half."], "caution": "The crystal's structure or ground state is in some doubt; see the notes after the results.", "values": {"sites": {"Na": {"Vzz_1e21_V_per_m2": -0.23, "asymmetry": 0.75, "isotope": "23Na", "quadrupole_coupling_size_MHz": 0.588, "highest_NQR_line_MHz": 0.321}, "Ti": {"Vzz_1e21_V_per_m2": -2.5, "asymmetry": 0.12, "isotope": "49Ti", "quadrupole_coupling_size_MHz": 14.9, "highest_NQR_line_MHz": 3.19}, "Sb": {"Vzz_1e21_V_per_m2": 3.96, "asymmetry": 0.18, "Vzz_axis": "towards a neighbouring S", "isotope": "121Sb", "quadrupole_coupling_size_MHz": 52.0, "highest_NQR_line_MHz": 15.5}, "S1": {"Vzz_1e21_V_per_m2": -5.46, "asymmetry": 0.23, "isotope": "33S", "quadrupole_coupling_size_MHz": 9.17, "highest_NQR_line_MHz": 4.62}, "S2": {"Vzz_1e21_V_per_m2": -5.32, "asymmetry": 0.27, "isotope": "33S", "quadrupole_coupling_size_MHz": 8.93, "highest_NQR_line_MHz": 4.52}}}, "structure": {"cell": {"a": 6.706, "b": 11.357, "c": 7.027, "beta": 109.21}, "sites": [["Na", "4g", 0, 0.1722, 0], ["Ti", "2c", 0, 0, 0.5], ["Sb", "4h", 0, 0.3313, 0.5], ["S", "4i", 0.2231, 0, 0.2872], ["S", "8j", 0.2276, 0.1554, 0.7151]], "relaxed_in": "r²SCAN", "starting_structure": "a calculated one from the Alexandria database"}, "ground_state": {"method": "r²SCAN", "program": "dft", "energy_above_hull_meV_per_atom": 35, "magnetic_order": "none"}, "notes_on_the_results": {"notes": ["By Löwdin's projections, Sb's p orbital along the axis of Vzz holds 0.74 electrons, and the two across it 0.76 each on average. These counts move charge from anions to cations, so they compare only between sites with like neighbours, and to about 0.03 electron. In our tests an imbalance of under 0.2 electron followed the gradient poorly.", "The remaining notes are on the crystal's structure and ground state.", "Without spin–orbit coupling, a narrow gap in r²SCAN of a compound of Sb, Te, Hg or Tl can be too wide as well as too narrow."]}, "run_times": {"this_property": ["r²SCAN single point with electric field gradients (11 atoms, 180 k-points): 33 s on 4 vCPUs (Intel Xeon).", "r²SCAN single point (11 atoms, 180 k-points): 42 s on 4 vCPUs (Intel Xeon).", "Together these used 5.0 vCPU-minutes."]}}